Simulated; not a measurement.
{"formula": "Cs2H2As2O7", "space_group": "C2/c", "property": "electric field gradients and quadrupole couplings", "method": {"name": "r²SCAN", "program": "dft", "known_error": "In our tests on 74 crystals, 83 quadrupole couplings of various elements lay typically 10% from the measured ones, and within 25% four times in five, though small ones can be far off."}, "notes": ["The gradients are for atoms at rest. Vzz is the tensor's principal value of largest size. A coupling is the size of eQVzz/h, for the isotope's tabulated quadrupole moment Q (Stone, IAEA, INDC(NDS)-0833, 2021). A site's number counts its element's sites in the structure's order.", "Our tests had no ²H. Where water or a CH₃, NH₃ or NH₄ group turns, a measured coupling is an average, and can be far smaller.", "The remaining notes are on the crystal's structure and ground state.", "The gap in r²SCAN is typically 20 to 30% too narrow, by our tests."], "caution": "Some of these results are doubtful; see the notes after them.", "values": {"sites": {"Cs": {"Vzz_1e21_V_per_m2": 4.49, "asymmetry": 0.12, "isotope": "133Cs", "quadrupole_coupling_size_MHz": 0.372, "highest_NQR_line_MHz": 0.08}, "H": {"Vzz_1e21_V_per_m2": 2.12, "asymmetry": 0.2, "isotope": "2H", "quadrupole_coupling_size_MHz": 0.146, "highest_NQR_line_MHz": 0.117}, "As": {"Vzz_1e21_V_per_m2": -13.5, "asymmetry": 0.98, "isotope": "75As", "quadrupole_coupling_size_MHz": 102, "highest_NQR_line_MHz": 58.5}, "O1": {"Vzz_1e21_V_per_m2": 13.2, "asymmetry": 0.78, "isotope": "17O", "quadrupole_coupling_size_MHz": 8.17, "highest_NQR_line_MHz": 2.24}, "O2": {"Vzz_1e21_V_per_m2": 13.4, "asymmetry": 0.07, "isotope": "17O", "quadrupole_coupling_size_MHz": 8.3, "highest_NQR_line_MHz": 2.49}, "O3": {"Vzz_1e21_V_per_m2": -11.9, "asymmetry": 0.98, "isotope": "17O", "quadrupole_coupling_size_MHz": 7.38, "highest_NQR_line_MHz": 1.96}, "O4": {"Vzz_1e21_V_per_m2": 14.0, "asymmetry": 0.02, "isotope": "17O", "quadrupole_coupling_size_MHz": 8.68, "highest_NQR_line_MHz": 2.6}}}, "structure": {"cell": {"a": 8.193, "b": 9.238, "c": 11.835, "beta": 90.73}, "sites": [["Cs", "8f", 0.007, 0.2287, 0.021], ["H", "8f", 0.1775, 0.1991, 0.7365], ["As", "8f", 0.1907, 0.4875, 0.7364], ["O", "4e", 0, 0.4215, 0.25], ["O", "8f", 0.1858, 0.3357, 0.811], ["O", "8f", 0.1862, 0.107, 0.6893], ["O", "8f", 0.232, 0.4804, 0.6009]], "relaxed_in": "r²SCAN", "starting_structure": "a guess, made by putting other elements into another crystal's structure, and relaxing or resizing it with learned potentials"}, "ground_state": {"method": "r²SCAN", "program": "dft", "energy_above_hull_meV_per_atom": 0, "magnetic_order": "none"}, "notes_on_the_results": {"notes": ["By Löwdin's projections, As's p orbital along the axis of Vzz holds 0.65 electrons, and the two across it 0.67 each on average. These counts move charge from anions to cations, so they compare only between sites with like neighbours, and to about 0.03 electron. In our tests an imbalance of under 0.2 electron followed the gradient poorly.", "Where the asymmetry is near 1, Vzz's sign and axis say little."]}, "run_times": {"this_property": ["r²SCAN single point with electric field gradients (26 atoms, 96 k-points): 14 s on 16 vCPUs (Intel Xeon).", "r²SCAN single point (26 atoms, 96 k-points): 32 s on 16 vCPUs (Intel Xeon).", "Together these used 12 vCPU-minutes."]}}